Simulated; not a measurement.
{"formula": "Nb2PS10", "space_group": "P2_12_12", "property": "refractive index and optical absorption", "method": {"name": "r²SCAN+rVV10 by independent particles, moved to HSE06's gap, without excitons, local fields, phonons or spin–orbit coupling", "program": "dft", "known_error": "In our tests on 54 crystals with direct gaps over 1.2 eV, it missed the refractive index measured below the gap by 3% on average, while Abbe numbers were about a quarter too high, and absorption near the edge was often only half the measured."}, "notes": ["Local fields would lower the index and the absorption most for light polarised perpendicular to its layers. In our tests on four layered semiconductors, that index less the one within the layers was 0.2 to 0.6 too high, so a large birefringence may be half the real one, and a small one many times too small or of the wrong sign.", "The onsets share the error of HSE06's gap. In our tests on 150 semiconductors to which it gave 1 to 4 eV, HSE06 missed the measured gap by 0.3 eV on average, and was up to about 1 eV too narrow in ionic ones.", "The remaining notes are on the crystal's structure and ground state.", "The gap in r²SCAN+rVV10 is typically 20 to 30% too narrow, by our tests."], "values": {"refractive_index_at_long_wavelengths": 2.42, "electronic_permittivity": 5.85, "refractive_index_at_589_nm": 2.58, "refractive_index_at_589_nm_by_polarisation": {"along a": 2.8, "along b": 2.46, "along c": 2.46}, "birefringence_at_long_wavelengths": 0.248, "birefringence_at_589_nm": 0.343, "abbe_number": null, "onset_of_direct_absorption_at_1_per_μm_eV": 2.73, "onset_above_band_gap_eV": 0.37, "onset_of_direct_absorption_at_10_per_μm_eV": 3.34, "direct_absorption_at_589_nm_per_μm": 0, "efficiency_of_an_ideal_solar_cell_0.5_μm_thick_by_direct_absorption_percent": 7.9}, "structure": {"cell": {"a": 12.991, "b": 13.84, "c": 7.195}, "sites": [["Nb", "4c", 0.0827, 0.2457, 0.4394], ["Nb", "4c", 0.2093, 0.748, 0.4314], ["P", "4c", 0.0571, 0.6539, 0.1226], ["S", "4c", 0.0601, 0.6187, 0.3997], ["S", "4c", 0.0663, 0.8128, 0.6464], ["S", "4c", 0.0655, 0.8765, 0.3901], ["S", "4c", 0.0716, 0.5327, 0.9455], ["S", "4c", 0.0736, 0.2718, 0.0804], ["S", "4c", 0.1508, 0.357, 0.6815], ["S", "4c", 0.1704, 0.1074, 0.5959], ["S", "4c", 0.1902, 0.7238, 0.0713], ["S", "4c", 0.2001, 0.3869, 0.4196], ["S", "4c", 0.2211, 0.1325, 0.3328]], "relaxed_in": "r²SCAN+rVV10", "starting_structure": "a measured one from the Crystallography Open Database"}, "ground_state": {"method": "r²SCAN+rVV10", "program": "dft", "energy_above_hull_meV_per_atom": 0, "magnetic_order": "none"}, "notes_on_the_results": {"notes": ["Every transition is moved up by 0.72 eV, which makes the least direct gap 2.43 eV, as in HSE06. The band gap in HSE06 is 2.36 eV, and without phonons nothing is absorbed between the two.", "The transition across r²SCAN+rVV10's least direct gap, at Γ, is forbidden or nearly so: its Kane energy 2|p|²/m is under 0.01 eV. The first transition at that point whose mean Kane energy is 1 eV or more lies 1.05 eV higher.", "Direct absorption that is under 1 per μm, but can still matter in a thick piece, begins at the least direct gap of 2.43 eV.", "Some polarisation reaches 1 per μm at 2.65 eV, and at 2.93 eV all of them do, a spread of 0.27 eV. By axis, it is first reached at 2.65 eV along a, 2.86 eV along b and 2.93 eV along c.", "Up to 9 eV, the mean ε₂, smoothed, has peaks of 8.4 at 5.0 eV and 6.2 at 7.8 eV.", "The mean index rises by 0.1605 from 656 to 486 nm, for an Abbe number of 9.8, which doesn't count, since the crystal absorbs at or near those wavelengths.", "Sunlight (AM1.5G) offers 8.1 mA/cm² above the band gap of 2.36 eV, of which a film 500 nm thick on a mirror, with no reflection at its front, absorbs 4.2. With only the radiative loss of a perfect absorber with that gap, a film's efficiency would be 7.9%."]}, "run_times": {"this_property": ["HSE06 single point with band energies (52 atoms, 4 k-points, bands at 3 k-points): 5.1 min on 32 vCPUs (AMD EPYC).", "r²SCAN+rVV10 single point with independent-particle optics, 2 runs (52 atoms, 16 k-points): 45 s (1 k-point for the optics, 129 empty bands) and 69 min (274 empty bands) on 16 vCPUs.", "Together these used 21 vCPU-hours."]}}